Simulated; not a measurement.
{"material": "AuPb₂ on ZnO(0001)", "family": "contacts to zinc oxide and gallium oxide", "design": {"semiconductor": "ZnO", "face": "(0001)", "contact": "AuPb2"}, "name": "AuPb₂ on ZnO(0001)", "semiconductor": "ZnO", "semiconductor_face": "(0001)", "contact": "AuPb2", "contact_structure": "relaxed from COD 9009123", "contact_space_group": "I4/mcm", "spin": "none, so any magnetic order is left out", "terminating_element": null, "segregated_element": null, "method": "Periodic cells of alternating semiconductor and contact, each with two interfaces and its own orientation of the contact, which takes the strain. The learned potential PET-MAD chose each cell's endings and arrangement. Our DFT code then relaxed all but the semiconductor's middle in r²SCAN (PAW, 480 eV). A barrier joins r²SCAN's Fermi level to the bulk's HSE06 band edges through the electrostatic potential in that middle, with spin–orbit coupling in the valence edge. It is the named face's, and the interface energy is the mean of that face's and the opposite one's. The interface energy is against the bulk semiconductor and the strained contact, whose strain energy is the learned potential's, at the chemical potentials given, which are in the middle of any range that is left free, and against the pure element for any added atoms. That with no reservoir has each cell at the potentials that favour it least, of those that the two crystals allow. A relaxation has settled once its forces are under 0.12 eV/Å and the next step promises under 0.03 eV, or once they are under 0.35 eV/Å and two steps have gained under 0.03 eV.", "check_against_measurements": {"summary": "This method failed its comparison with measurements on such contacts. Against published electron barriers of 28 contacts on ZnO and β-Ga₂O₃, it was 0.57 eV off (root mean square), and 0.28 eV too low on average. The difference between two contacts was 0.75 eV off, which is worse than the 0.25 eV of predicting none, as it makes barriers vary with the metal far more than measured ones do. Compounds and interface energies are unchecked. That comparison came before the search was made to favour stoichiometric faces, and a rerun of most of its cases was still worse than predicting none. The calculated gaps of ZnO and β-Ga₂O₃ are only 2.50 and 4.19 eV, against a measured 3.35 (as quoted in Allen's thesis, University of Canterbury, 2008) and 4.88 (as quoted by Mock et al., Physical Review B 96, 245205, 2017), so hole barriers are probably too low. So these values are this method's, and aren't known to be a real contact's.", "properties": {}}, "notes": ["on this polar face the barrier is rough, as the potential's slope in the semiconductor's middle is followed in a straight line to the face", "every interface is clean and at 0 K; the search lets the outer 3 to 4 Å of each crystal mix, which for a reactive metal can take up most or all of the contact, as that may be only 11 Å thick", "the search is short and can miss the lowest arrangement, and the barriers have no image lowering or band bending", "the k-mesh is shifted to leave out the zone's centre, so states at a band's very edge aren't sampled; a negative barrier means that the Fermi level lies in the band, and its size is rough", "VASP supplied the band edges' small steps from the k-mesh to the true extrema, and the spin–orbit shift", "in choosing the cells, any more or less O than a stoichiometric face has was priced at whichever end of the semiconductor's range of chemical potentials favours it least", "the search could add or remove outer atoms, so the element that meets the contact needn't be the one that usually ends this face"], "caution": "Some of these results are doubtful; see the notes after them.", "electron_barrier_eV": -0.36, "hole_barrier_eV": 2.86, "hse06_band_gap_eV": 2.5, "interface_energy_J_per_m2": 0.95, "interface_energy_with_no_reservoir_J_per_m2": 0.96, "values_are": "means over the cells", "cells_without_a_result": 0, "barrier_standard_error_eV": 0.19, "barrier_standard_error_is": "from the 0.27 eV by which such a contact's cells usually scatter", "chemical_potentials_against_the_elements_eV": {"Zn": -1.64, "O": -1.64, "Au": -0.12, "Pb": -0.06}, "cells": [{"contact_face": "(310)", "contact_strains_percent": [-2.5, -3.0], "area_angstrom2": 63.6, "formula": "Au13O63Pb24Zn63", "electron_barrier_eV": -0.29, "hole_barrier_eV": 2.79, "interface_energy_J_per_m2": 0.95, "rough_electron_barrier_at_the_opposite_face_eV": 0.87, "k_mesh": [6, 2, 1], "largest_force_eV_per_angstrom": 0.097, "relaxation_settled": true, "thickest_mixed_layer_angstrom": 0.0, "contact_atoms": 37, "contact_atoms_over_3.6_angstrom_from_the_semiconductors": 24, "structure_from_the_learned_potential": {"lattice_angstrom": [[0.0, 5.61, 0.0], [-11.336, -2.805, 0.0], [-2.379, -2.913, 39.145]], "species": ["Pb", "Au", "Au", "Pb", "Pb", "Au", "Pb", "Au", "Pb", "Pb", "Pb", "O", "O", "O", "O", "O", "O", "O", "Zn", "Zn", "Zn", "Zn", "Zn", "Zn", "Zn", "O", "O", "O", "O", "O", "O", "O", "Zn", "Zn", "Zn", "Zn", "Zn", "Zn", "Zn", "O", "O", "O", "O", "O", "O", "O", "Zn", "Zn", "Zn", "Zn", "Zn", "Zn", "Zn", "O", "O", "O", "O", "O", "O", "O", "Zn", "Zn", "Zn", "Zn", "Zn", "Zn", "Zn", "O", "O", "O", "O", "O", "O", "O", "Zn", "Zn", "Zn", "Zn", "Zn", "Zn", "Zn", "O", "O", "O", "O", "O", "O", "O", "Zn", "Zn", "Zn", "Zn", "Zn", "Zn", "Zn", "O", "O", "O", "O", "O", "O", "O", "Zn", "Zn", "Zn", "Zn", "Zn", "Zn", "Zn", "Zn", "Zn", "O", "O", "O", "O", "Zn", "Zn", "O", "O", "O", "Zn", "Zn", "Zn", "O", "Zn", "Zn", "O", "Zn", "O", "O", "Zn", "O", "O", "Zn", "O", "Zn", "Zn", "Au", "Pb", "Pb", "Au", "Au", "Pb", "Pb", "Pb", "Pb", "Au", "Au", "Pb", "Pb", "Pb", "Pb", "Au", "Au", "Pb", "Pb", "Pb", "Pb", "Au", "Au", "Pb", "Pb", "Pb"], "cartesian_positions_angstrom": [[-3.279, 0.56, -15.877], [-5.914, -0.872, -16.014], [-5.94, 1.984, -15.936], [-8.544, 0.539, -15.626], [-1.457, 3.404, -15.197], [-10.558, 1.937, -13.798], [-4.516, 3.069, -13.218], [-10.35, -0.798, -13.661], [-6.164, 0.233, -13.074], [-8.015, 3.08, -13.043], [-1.562, 0.878, -12.342], [-4.834, 2.838, -10.806], [-1.634, 2.622, -10.743], [-3.132, -0.002, -10.748], [-8.11, 2.866, -10.758], [-0.146, 0.022, -10.719], [-6.428, 0.057, -10.72], [-9.723, 0.014, -10.733], [-9.783, 1.878, -10.26], [-4.797, -0.902, -10.157], [-6.474, 1.942, -10.129], [-8.105, -0.834, -10.14], [-1.63, 4.468, -10.067], [-3.322, 1.848, -10.022], [-11.232, -0.913, -10.026], [-9.724, 1.89, -8.225], [-4.845, -0.928, -8.172], [-6.482, 1.898, -8.16], [-1.621, 4.621, -8.112], [-8.081, -0.911, -8.154], [-3.264, 1.861, -8.078], [-11.323, -0.94, -8.071], [-9.693, 0.041, -7.528], [-6.463, 0.019, -7.536], [-8.126, 2.824, -7.552], [0.007, 5.582, -7.52], [-3.23, -0.027, -7.495], [-4.884, 2.83, -7.489], [-1.62, 2.762, -7.458], [-9.708, 0.01, -5.544], [-6.474, 0.008, -5.552], [-8.103, 2.812, -5.562], [-3.238, -0.005, -5.525], [-4.867, 2.812, -5.522], [0.002, -0.006, -5.539], [-1.62, 2.796, -5.496], [0.017, 1.864, -4.91], [-8.092, -0.933, -4.916], [-9.712, 1.873, -4.906], [-4.865, -0.927, -4.901], [-6.494, 1.873, -4.91], [-1.614, 4.674, -4.901], [-3.251, 1.865, -4.901], [0.0, 1.87, -2.929], [-8.097, -0.935, -2.929], [-9.716, 1.87, -2.929], [-4.858, -0.935, -2.929], [-6.478, 1.87, -2.929], [-1.619, 4.675, -2.929], [-3.239, 1.87, -2.929], [-9.716, 0.0, -2.296], [-6.478, 0.0, -2.296], [-8.097, 2.805, -2.296], [-3.239, 0.0, -2.296], [-4.858, 2.805, -2.296], [0.0, 0.0, -2.296], [-1.619, 2.805, -2.296], [-9.716, 0.0, -0.316], [-6.478, 0.0, -0.316], [-8.097, 2.805, -0.316], [-3.239, 0.0, -0.316], [-4.858, 2.805, -0.316], [0.0, 0.0, -0.316], [-1.619, 2.805, -0.316], [0.0, 1.87, 0.316], [-8.097, -0.935, 0.316], [-9.716, 1.87, 0.316], [-4.858, -0.935, 0.316], [-6.478, 1.87, 0.316], [-1.619, 4.675, 0.316], [-3.239, 1.87, 0.316], [0.0, 1.87, 2.296], [-8.097, -0.935, 2.296], [-9.716, 1.87, 2.296], [-4.858, -0.935, 2.296], [-6.478, 1.87, 2.296], [-1.619, 4.675, 2.296], [-3.239, 1.87, 2.296], [-9.716, 0.0, 2.929], [-6.478, 0.0, 2.929], [-8.097, 2.805, 2.929], [-3.239, 0.0, 2.929], [-4.858, 2.805, 2.929], [0.0, 0.0, 2.929], [-1.619, 2.805, 2.929], [-9.711, 0.002, 4.922], [-6.485, -0.006, 4.923], [-8.104, 2.806, 4.931], [-3.244, -0.004, 4.91], [-4.868, 2.801, 4.924], [0.007, 0.0, 4.92], [-1.613, 2.804, 4.917], [0.008, 1.868, 5.518], [-8.102, -0.936, 5.537], [-9.721, 1.864, 5.539], [-4.86, -0.934, 5.514], [-6.488, 1.86, 5.522], [-1.62, 4.678, 5.503], [-3.236, 1.866, 5.497], [-9.725, -0.011, 8.158], [-8.109, 2.798, 8.101], [-3.228, 1.865, 7.487], [-4.854, -0.929, 7.514], [-1.628, 4.689, 7.491], [-6.495, 1.843, 7.533], [-6.47, -0.028, 8.137], [-4.852, 2.795, 8.039], [-8.102, -0.937, 7.549], [-9.73, 1.857, 7.549], [-11.319, -0.937, 7.516], [-0.025, 0.003, 8.117], [-1.612, 2.818, 8.061], [-3.233, 0.008, 8.117], [-4.883, 2.771, 10.024], [-6.476, 1.831, 10.613], [-8.104, -0.96, 10.792], [-6.457, -0.061, 10.184], [-9.76, 1.88, 10.708], [-1.602, 2.848, 10.033], [-3.239, 0.048, 10.12], [-11.397, -0.923, 10.78], [-0.032, 5.621, 10.112], [-8.107, 2.791, 10.127], [-4.793, -0.99, 10.76], [-9.72, -0.008, 10.199], [-1.649, 4.68, 10.83], [-3.211, 1.918, 10.706], [-3.462, 3.501, 12.8], [-6.307, 3.298, 13.266], [-9.912, -2.258, 13.266], [-1.046, 4.684, 13.383], [-1.182, 1.876, 13.204], [-7.905, 0.488, 13.783], [-4.073, 0.614, 13.823], [0.554, 3.263, 15.494], [-3.357, 3.322, 15.862], [-6.101, -0.89, 15.907], [-6.06, 1.882, 15.974], [-1.224, 0.498, 16.319], [-8.79, 3.266, 16.311], [-4.116, 0.47, 17.999], [-7.909, 0.462, 18.1], [0.646, 4.688, 18.374], [0.664, 1.884, 18.403], [-2.049, 3.277, 18.901], [-5.729, 3.277, 18.87], [-8.682, 3.252, 20.361], [-1.176, 0.477, 20.557], [-3.919, 1.88, 21.075], [-3.92, -0.917, 21.091], [-6.56, 0.439, 21.148], [0.967, 3.243, 21.28], [-1.91, 3.342, 22.855]]}, "structure_relaxed_in_r2scan": {"lattice_angstrom": [[0.0, 5.61, 0.0], [-11.336, -2.805, 0.0], [-2.272, -2.916, 39.109]], "species": ["Pb", "Au", "Au", "Pb", "Pb", "Au", "Pb", "Au", "Pb", "Pb", "Pb", "O", "O", "O", "O", "O", "O", "O", "Zn", "Zn", "Zn", "Zn", "Zn", "Zn", "Zn", "O", "O", "O", "O", "O", "O", "O", "Zn", "Zn", "Zn", "Zn", "Zn", "Zn", "Zn", "O", "O", "O", "O", "O", "O", "O", "Zn", "Zn", "Zn", "Zn", "Zn", "Zn", "Zn", "O", "O", "O", "O", "O", "O", "O", "Zn", "Zn", "Zn", "Zn", "Zn", "Zn", "Zn", "O", "O", "O", "O", "O", "O", "O", "Zn", "Zn", "Zn", "Zn", "Zn", "Zn", "Zn", "O", "O", "O", "O", "O", "O", "O", "Zn", "Zn", "Zn", "Zn", "Zn", "Zn", "Zn", "O", "O", "O", "O", "O", "O", "O", "Zn", "Zn", "Zn", "Zn", "Zn", "Zn", "Zn", "Zn", "Zn", "O", "O", "O", "O", "Zn", "Zn", "O", "O", "O", "Zn", "Zn", "Zn", "O", "Zn", "Zn", "O", "Zn", "O", "O", "Zn", "O", "O", "Zn", "O", "Zn", "Zn", "Au", "Pb", "Pb", "Au", "Au", "Pb", "Pb", "Pb", "Pb", "Au", "Au", "Pb", "Pb", "Pb", "Pb", "Au", "Au", "Pb", "Pb", "Pb", "Pb", "Au", "Au", "Pb", "Pb", "Pb"], "cartesian_positions_angstrom": [[-3.365, 0.582, -15.841], [-5.97, -0.88, -16.003], [-5.992, 1.982, -15.952], [-8.514, 0.519, -15.553], [-1.426, 3.444, -15.216], [-10.532, 1.981, -13.758], [-4.468, 3.072, -13.198], [-10.347, -0.772, -13.607], [-6.111, 0.259, -13.071], [-7.956, 3.111, -13.053], [-1.568, 0.877, -12.361], [-4.834, 2.836, -10.783], [-1.629, 2.615, -10.734], [-3.13, -0.01, -10.725], [-8.11, 2.865, -10.76], [-0.144, 0.019, -10.725], [-6.422, 0.052, -10.701], [-9.716, 0.015, -10.704], [-9.778, 1.883, -10.273], [-4.796, -0.906, -10.147], [-6.48, 1.94, -10.126], [-8.095, -0.84, -10.139], [-1.625, 4.465, -10.073], [-3.319, 1.842, -10.023], [-11.23, -0.919, -10.03], [-9.724, 1.891, -8.217], [-4.843, -0.93, -8.154], [-6.482, 1.897, -8.146], [-1.618, 4.62, -8.105], [-8.079, -0.914, -8.14], [-3.263, 1.86, -8.069], [-11.324, -0.943, -8.062], [-9.692, 0.041, -7.541], [-6.462, 0.019, -7.541], [-8.126, 2.822, -7.555], [0.008, 5.582, -7.526], [-3.225, -0.027, -7.502], [-4.883, 2.828, -7.492], [-1.619, 2.762, -7.463], [-9.707, 0.01, -5.542], [-6.473, 0.008, -5.546], [-8.102, 2.811, -5.554], [-3.236, -0.006, -5.521], [-4.866, 2.81, -5.515], [0.002, -0.007, -5.534], [-1.62, 2.794, -5.491], [0.019, 1.864, -4.92], [-8.092, -0.932, -4.926], [-9.711, 1.873, -4.914], [-4.864, -0.928, -4.909], [-6.493, 1.873, -4.918], [-1.613, 4.672, -4.909], [-3.249, 1.864, -4.909], [0.0, 1.87, -2.929], [-8.097, -0.935, -2.929], [-9.716, 1.87, -2.929], [-4.858, -0.935, -2.929], [-6.478, 1.87, -2.929], [-1.619, 4.675, -2.929], [-3.239, 1.87, -2.929], [-9.716, 0.0, -2.296], [-6.478, 0.0, -2.296], [-8.097, 2.805, -2.296], [-3.239, 0.0, -2.296], [-4.858, 2.805, -2.296], [0.0, 0.0, -2.296], [-1.619, 2.805, -2.296], [-9.716, 0.0, -0.316], [-6.478, 0.0, -0.316], [-8.097, 2.805, -0.316], [-3.239, 0.0, -0.316], [-4.858, 2.805, -0.316], [0.0, 0.0, -0.316], [-1.619, 2.805, -0.316], [0.0, 1.87, 0.316], [-8.097, -0.935, 0.316], [-9.716, 1.87, 0.316], [-4.858, -0.935, 0.316], [-6.478, 1.87, 0.316], [-1.619, 4.675, 0.316], [-3.239, 1.87, 0.316], [0.0, 1.87, 2.296], [-8.097, -0.935, 2.296], [-9.716, 1.87, 2.296], [-4.858, -0.935, 2.296], [-6.478, 1.87, 2.296], [-1.619, 4.675, 2.296], [-3.239, 1.87, 2.296], [-9.716, 0.0, 2.929], [-6.478, 0.0, 2.929], [-8.097, 2.805, 2.929], [-3.239, 0.0, 2.929], [-4.858, 2.805, 2.929], [0.0, 0.0, 2.929], [-1.619, 2.805, 2.929], [-9.712, 0.002, 4.911], [-6.487, -0.007, 4.91], [-8.107, 2.805, 4.92], [-3.244, -0.006, 4.898], [-4.87, 2.801, 4.914], [0.005, -0.0, 4.908], [-1.612, 2.803, 4.906], [0.008, 1.868, 5.532], [-8.104, -0.935, 5.547], [-9.723, 1.864, 5.551], [-4.862, -0.932, 5.523], [-6.491, 1.86, 5.531], [-1.62, 4.678, 5.513], [-3.236, 1.866, 5.504], [-9.726, -0.01, 8.189], [-8.115, 2.8, 8.128], [-3.229, 1.865, 7.478], [-4.857, -0.926, 7.506], [-1.632, 4.687, 7.486], [-6.503, 1.839, 7.522], [-6.474, -0.031, 8.162], [-4.857, 2.794, 8.055], [-8.107, -0.936, 7.542], [-9.736, 1.855, 7.544], [-11.32, -0.939, 7.513], [-0.031, 0.0, 8.147], [-1.615, 2.817, 8.09], [-3.235, 0.01, 8.141], [-4.892, 2.765, 10.016], [-6.483, 1.827, 10.621], [-8.11, -0.957, 10.858], [-6.458, -0.069, 10.183], [-9.766, 1.884, 10.733], [-1.606, 2.844, 10.049], [-3.238, 0.051, 10.125], [-11.404, -0.927, 10.806], [-0.055, 5.612, 10.128], [-8.115, 2.793, 10.13], [-4.792, -0.994, 10.785], [-9.73, -0.006, 10.206], [-1.666, 4.667, 10.869], [-3.222, 1.916, 10.736], [-3.482, 3.501, 12.792], [-6.299, 3.274, 13.259], [-9.952, -2.279, 13.255], [-1.099, 4.724, 13.437], [-1.171, 1.917, 13.204], [-7.952, 0.459, 13.829], [-4.051, 0.613, 13.862], [0.516, 3.29, 15.566], [-3.332, 3.354, 15.83], [-6.073, -0.884, 15.896], [-5.986, 1.879, 15.974], [-1.177, 0.508, 16.316], [-8.731, 3.271, 16.268], [-4.086, 0.49, 17.979], [-7.941, 0.477, 18.076], [0.629, 4.69, 18.388], [0.673, 1.872, 18.4], [-2.038, 3.258, 18.878], [-5.708, 3.302, 18.846], [-8.69, 3.258, 20.282], [-1.168, 0.464, 20.629], [-3.919, 1.889, 21.009], [-3.917, -0.907, 20.965], [-6.524, 0.464, 21.145], [0.956, 3.242, 21.28], [-1.985, 3.356, 22.861]]}}, {"contact_face": "(101)", "contact_strains_percent": [-2.2, -6.2], "area_angstrom2": 63.6, "formula": "Au12O63Pb24Zn63", "electron_barrier_eV": -0.43, "hole_barrier_eV": 2.93, "interface_energy_J_per_m2": 0.95, "rough_electron_barrier_at_the_opposite_face_eV": 0.72, "k_mesh": [6, 2, 1], "largest_force_eV_per_angstrom": 0.087, "relaxation_settled": true, "thickest_mixed_layer_angstrom": 0.0, "contact_atoms": 36, "contact_atoms_over_3.6_angstrom_from_the_semiconductors": 24, "structure_from_the_learned_potential": {"lattice_angstrom": [[0.0, 5.61, 0.0], [-11.336, -2.805, 0.0], [-2.889, -1.759, 38.873]], "species": ["Pb", "Pb", "Au", "Au", "Pb", "Pb", "Au", "Au", "Pb", "Pb", "Pb", "Pb", "O", "O", "O", "O", "O", "O", "O", "Zn", "Zn", "Zn", "Zn", "Zn", "Zn", "Zn", "O", "O", "O", "O", "O", "O", "O", "Zn", "Zn", "Zn", "Zn", "Zn", "Zn", "Zn", "O", "O", "O", "O", "O", "O", "O", "Zn", "Zn", "Zn", "Zn", "Zn", "Zn", "Zn", "O", "O", "O", "O", "O", "O", "O", "Zn", "Zn", "Zn", "Zn", "Zn", "Zn", "Zn", "O", "O", "O", "O", "O", "O", "O", "Zn", "Zn", "Zn", "Zn", "Zn", "Zn", "Zn", "O", "O", "O", "O", "O", "O", "O", "Zn", "Zn", "Zn", "Zn", "Zn", "Zn", "Zn", "O", "O", "O", "O", "O", "O", "O", "Zn", "Zn", "Zn", "Zn", "Zn", "Zn", "Zn", "Zn", "O", "O", "O", "O", "O", "O", "Zn", "Zn", "Zn", "O", "Zn", "Zn", "Zn", "O", "O", "Zn", "Zn", "Zn", "O", "Zn", "O", "O", "O", "Zn", "O", "Zn", "Zn", "Pb", "Pb", "Pb", "Au", "Au", "Pb", "Pb", "Pb", "Au", "Au", "Pb", "Pb", "Pb", "Pb", "Au", "Au", "Pb", "Pb", "Pb", "Pb", "Au", "Au", "Pb", "Pb"], "cartesian_positions_angstrom": [[-4.172, -0.619, -16.18], [-9.738, 0.953, -16.169], [-3.131, 2.252, -15.764], [-8.744, -1.848, -15.695], [-6.374, 2.061, -15.256], [-0.676, 0.67, -15.221], [-9.981, -0.278, -13.531], [-4.588, 3.406, -13.457], [-6.892, -0.431, -13.109], [-1.474, 3.268, -13.094], [-3.446, 0.484, -12.961], [-9.676, 2.567, -12.574], [-6.52, -0.035, -10.826], [-1.595, 2.839, -10.78], [-11.213, 2.764, -10.754], [-8.206, 2.758, -10.758], [-3.214, 0.059, -10.688], [-4.864, 2.815, -10.77], [-9.709, -0.001, -10.674], [-6.485, 1.879, -10.265], [-11.316, -0.955, -10.165], [-4.868, -0.949, -10.176], [-1.563, 4.727, -10.14], [-8.132, -0.972, -10.11], [-3.255, 1.968, -10.106], [-9.713, 1.741, -9.852], [-6.484, 1.868, -8.232], [-1.61, 4.688, -8.164], [-0.01, 1.863, -8.157], [-4.861, -0.921, -8.183], [-8.088, -0.952, -8.129], [-3.233, 1.894, -8.136], [-9.715, 1.857, -7.951], [-4.881, 2.814, -7.557], [-3.248, 0.01, -7.546], [-9.72, -0.068, -7.467], [-6.47, 0.02, -7.544], [-1.613, 2.821, -7.518], [-8.042, 2.799, -7.482], [-0.03, 0.022, -7.467], [-9.715, -0.014, -5.501], [-6.472, 0.006, -5.558], [-8.081, 2.805, -5.512], [-3.244, 0.004, -5.557], [-4.862, 2.809, -5.566], [-0.011, 0.004, -5.502], [-1.623, 2.811, -5.539], [-0.013, 1.876, -4.893], [-8.08, -0.933, -4.901], [-9.713, 1.87, -4.912], [-4.858, -0.937, -4.917], [-6.462, 1.864, -4.903], [-1.637, 4.677, -4.903], [-3.247, 1.872, -4.919], [0.0, 1.87, -2.929], [-8.097, -0.935, -2.929], [-9.716, 1.87, -2.929], [-4.858, -0.935, -2.929], [-6.478, 1.87, -2.929], [-1.619, 4.675, -2.929], [-3.239, 1.87, -2.929], [-9.716, 0.0, -2.296], [-6.478, 0.0, -2.296], [-8.097, 2.805, -2.296], [-3.239, 0.0, -2.296], [-4.858, 2.805, -2.296], [0.0, 0.0, -2.296], [-1.619, 2.805, -2.296], [-9.716, 0.0, -0.316], [-6.478, 0.0, -0.316], [-8.097, 2.805, -0.316], [-3.239, 0.0, -0.316], [-4.858, 2.805, -0.316], [0.0, 0.0, -0.316], [-1.619, 2.805, -0.316], [0.0, 1.87, 0.316], [-8.097, -0.935, 0.316], [-9.716, 1.87, 0.316], [-4.858, -0.935, 0.316], [-6.478, 1.87, 0.316], [-1.619, 4.675, 0.316], [-3.239, 1.87, 0.316], [0.0, 1.87, 2.296], [-8.097, -0.935, 2.296], [-9.716, 1.87, 2.296], [-4.858, -0.935, 2.296], [-6.478, 1.87, 2.296], [-1.619, 4.675, 2.296], [-3.239, 1.87, 2.296], [-9.716, 0.0, 2.929], [-6.478, 0.0, 2.929], [-8.097, 2.805, 2.929], [-3.239, 0.0, 2.929], [-4.858, 2.805, 2.929], [0.0, 0.0, 2.929], [-1.619, 2.805, 2.929], [-9.714, -0.004, 4.918], [-6.477, -0.005, 4.93], [-8.093, 2.808, 4.926], [-3.251, 0.001, 4.927], [-4.857, 2.811, 4.918], [0.002, 0.002, 4.916], [-1.623, 2.806, 4.912], [-0.005, 1.874, 5.51], [-8.1, -0.934, 5.535], [-9.716, 1.865, 5.506], [-4.862, -0.942, 5.543], [-6.47, 1.868, 5.51], [-1.622, 4.675, 5.501], [-3.241, 1.875, 5.517], [-3.226, 0.012, 8.065], [-6.457, 1.865, 7.511], [-0.018, 1.88, 7.504], [-9.712, 1.854, 7.501], [-3.237, 1.887, 7.516], [-8.112, -0.933, 7.55], [-4.865, -0.957, 7.561], [-4.853, 2.772, 8.164], [-1.623, 2.826, 8.12], [-6.485, 0.011, 8.108], [-1.613, 4.684, 7.494], [-11.325, -2.798, 8.071], [-8.089, 2.779, 8.076], [-9.753, -0.001, 8.123], [-4.849, 2.756, 10.198], [-11.281, -2.784, 10.054], [-3.177, 1.851, 10.841], [-4.85, -0.953, 10.539], [-1.588, 4.777, 10.731], [-1.625, 2.894, 10.113], [-8.129, -0.978, 10.571], [-6.487, 0.0, 10.141], [-8.076, 2.758, 10.068], [-9.783, -0.017, 10.154], [-9.693, 1.866, 10.745], [-3.252, 0.021, 10.064], [-6.496, 1.861, 10.912], [-0.081, 1.854, 10.804], [-8.311, -0.677, 13.34], [-2.733, 3.59, 13.307], [-4.731, 0.701, 13.512], [-1.537, 0.888, 12.877], [-7.281, 2.136, 13.366], [-10.497, 2.028, 13.497], [-5.627, 3.638, 15.389], [-11.356, -0.649, 15.177], [-8.89, 3.268, 15.7], [-3.207, 1.878, 15.758], [-7.762, 0.603, 16.298], [-2.127, 4.811, 16.288], [-4.902, 0.619, 17.945], [-10.585, 1.939, 17.821], [-9.546, -0.848, 18.182], [-3.845, 3.465, 18.287], [-7.012, 3.27, 18.661], [-12.702, -0.95, 18.561], [-7.799, 0.571, 20.425], [-2.104, 4.841, 20.428], [-10.902, 0.472, 20.525], [-5.217, -0.99, 20.671], [-9.918, 3.304, 21.076], [-4.188, 1.877, 21.176]]}, "structure_relaxed_in_r2scan": {"lattice_angstrom": [[0.0, 5.61, 0.0], [-11.336, -2.805, 0.0], [-2.821, -1.821, 38.782]], "species": ["Pb", "Pb", "Au", "Au", "Pb", "Pb", "Au", "Au", "Pb", "Pb", "Pb", "Pb", "O", "O", "O", "O", "O", "O", "O", "Zn", "Zn", "Zn", "Zn", "Zn", "Zn", "Zn", "O", "O", "O", "O", "O", "O", "O", "Zn", "Zn", "Zn", "Zn", "Zn", "Zn", "Zn", "O", "O", "O", "O", "O", "O", "O", "Zn", "Zn", "Zn", "Zn", "Zn", "Zn", "Zn", "O", "O", "O", "O", "O", "O", "O", "Zn", "Zn", "Zn", "Zn", "Zn", "Zn", "Zn", "O", "O", "O", "O", "O", "O", "O", "Zn", "Zn", "Zn", "Zn", "Zn", "Zn", "Zn", "O", "O", "O", "O", "O", "O", "O", "Zn", "Zn", "Zn", "Zn", "Zn", "Zn", "Zn", "O", "O", "O", "O", "O", "O", "O", "Zn", "Zn", "Zn", "Zn", "Zn", "Zn", "Zn", "Zn", "O", "O", "O", "O", "O", "O", "Zn", "Zn", "Zn", "O", "Zn", "Zn", "Zn", "O", "O", "Zn", "Zn", "Zn", "O", "Zn", "O", "O", "O", "Zn", "O", "Zn", "Zn", "Pb", "Pb", "Pb", "Au", "Au", "Pb", "Pb", "Pb", "Au", "Au", "Pb", "Pb", "Pb", "Pb", "Au", "Au", "Pb", "Pb", "Pb", "Pb", "Au", "Au", "Pb", "Pb"], "cartesian_positions_angstrom": [[-4.203, -0.539, -16.21], [-9.806, 1.006, -16.154], [-3.182, 2.332, -15.666], [-8.735, -1.832, -15.634], [-6.393, 2.081, -15.22], [-0.704, 0.74, -15.279], [-9.917, -0.292, -13.506], [-4.575, 3.21, -13.304], [-6.807, -0.465, -13.128], [-1.418, 3.283, -13.105], [-3.42, 0.358, -12.98], [-9.681, 2.555, -12.564], [-6.514, -0.041, -10.825], [-1.594, 2.832, -10.792], [-11.212, 2.767, -10.739], [-8.205, 2.759, -10.75], [-3.218, 0.047, -10.684], [-4.861, 2.815, -10.762], [-9.706, 0.005, -10.645], [-6.491, 1.872, -10.276], [-11.314, -0.951, -10.169], [-4.87, -0.944, -10.163], [-1.561, 4.717, -10.147], [-8.127, -0.97, -10.116], [-3.244, 1.956, -10.119], [-9.709, 1.751, -9.847], [-6.482, 1.865, -8.231], [-1.61, 4.685, -8.162], [-0.013, 1.862, -8.149], [-4.861, -0.924, -8.17], [-8.085, -0.953, -8.123], [-3.232, 1.891, -8.139], [-9.713, 1.857, -7.939], [-4.879, 2.809, -7.565], [-3.243, 0.009, -7.553], [-9.719, -0.068, -7.476], [-6.472, 0.02, -7.547], [-1.614, 2.819, -7.523], [-8.04, 2.799, -7.485], [-0.03, 0.02, -7.472], [-9.715, -0.016, -5.5], [-6.471, 0.005, -5.553], [-8.078, 2.803, -5.507], [-3.243, 0.003, -5.555], [-4.86, 2.807, -5.564], [-0.012, 0.003, -5.498], [-1.624, 2.81, -5.536], [-0.012, 1.876, -4.9], [-8.08, -0.933, -4.908], [-9.712, 1.869, -4.921], [-4.857, -0.938, -4.925], [-6.46, 1.865, -4.908], [-1.636, 4.676, -4.909], [-3.246, 1.871, -4.926], [0.0, 1.87, -2.929], [-8.097, -0.935, -2.929], [-9.716, 1.87, -2.929], [-4.858, -0.935, -2.929], [-6.478, 1.87, -2.929], [-1.619, 4.675, -2.929], [-3.239, 1.87, -2.929], [-9.716, 0.0, -2.296], [-6.478, 0.0, -2.296], [-8.097, 2.805, -2.296], [-3.239, 0.0, -2.296], [-4.858, 2.805, -2.296], [0.0, 0.0, -2.296], [-1.619, 2.805, -2.296], [-9.716, 0.0, -0.316], [-6.478, 0.0, -0.316], [-8.097, 2.805, -0.316], [-3.239, 0.0, -0.316], [-4.858, 2.805, -0.316], [0.0, 0.0, -0.316], [-1.619, 2.805, -0.316], [0.0, 1.87, 0.316], [-8.097, -0.935, 0.316], [-9.716, 1.87, 0.316], [-4.858, -0.935, 0.316], [-6.478, 1.87, 0.316], [-1.619, 4.675, 0.316], [-3.239, 1.87, 0.316], [0.0, 1.87, 2.296], [-8.097, -0.935, 2.296], [-9.716, 1.87, 2.296], [-4.858, -0.935, 2.296], [-6.478, 1.87, 2.296], [-1.619, 4.675, 2.296], [-3.239, 1.87, 2.296], [-9.716, 0.0, 2.929], [-6.478, 0.0, 2.929], [-8.097, 2.805, 2.929], [-3.239, 0.0, 2.929], [-4.858, 2.805, 2.929], [0.0, 0.0, 2.929], [-1.619, 2.805, 2.929], [-9.712, -0.007, 4.907], [-6.477, -0.007, 4.92], [-8.091, 2.808, 4.915], [-3.252, 0.001, 4.916], [-4.857, 2.81, 4.909], [0.004, 0.001, 4.906], [-1.622, 2.804, 4.904], [-0.002, 1.874, 5.521], [-8.099, -0.934, 5.547], [-9.713, 1.864, 5.514], [-4.862, -0.942, 5.556], [-6.469, 1.867, 5.521], [-1.621, 4.676, 5.508], [-3.24, 1.875, 5.528], [-3.222, 0.013, 8.092], [-6.457, 1.861, 7.506], [-0.014, 1.88, 7.499], [-9.707, 1.85, 7.493], [-3.237, 1.886, 7.511], [-8.111, -0.934, 7.543], [-4.864, -0.958, 7.556], [-4.854, 2.769, 8.185], [-1.621, 2.83, 8.136], [-6.486, 0.009, 8.136], [-1.613, 4.688, 7.484], [-11.321, -2.801, 8.091], [-8.088, 2.778, 8.102], [-9.749, -0.001, 8.151], [-4.85, 2.754, 10.202], [-11.271, -2.795, 10.057], [-3.173, 1.857, 10.864], [-4.838, -0.953, 10.559], [-1.574, 4.77, 10.777], [-1.619, 2.899, 10.109], [-8.125, -0.985, 10.63], [-6.485, -0.008, 10.149], [-8.074, 2.756, 10.078], [-9.776, -0.018, 10.162], [-9.688, 1.868, 10.774], [-3.244, 0.022, 10.077], [-6.492, 1.856, 10.932], [-0.078, 1.847, 10.788], [-8.321, -0.676, 13.381], [-2.762, 3.561, 13.297], [-4.794, 0.682, 13.582], [-1.541, 0.904, 12.831], [-7.33, 2.146, 13.344], [-10.552, 2.038, 13.571], [-5.648, 3.577, 15.427], [-11.346, -0.691, 15.204], [-8.829, 3.246, 15.742], [-3.17, 1.884, 15.748], [-7.73, 0.591, 16.307], [-2.116, 4.814, 16.26], [-4.851, 0.639, 17.94], [-10.57, 1.931, 17.812], [-9.55, -0.86, 18.169], [-3.851, 3.492, 18.267], [-7.008, 3.286, 18.656], [-12.688, -0.922, 18.504], [-7.81, 0.57, 20.39], [-2.104, 4.849, 20.378], [-10.895, 0.485, 20.489], [-5.219, -0.939, 20.634], [-9.957, 3.338, 21.063], [-4.21, 1.904, 21.16]]}}], "notes_on_the_results": {"notes": ["at electron barriers under 0.37 eV the Fermi level is inside r²SCAN's own conduction band, whose electrons may hold the barrier up"]}, "run_times": ["structure search with the learned potential PET-MAD, 2 runs (162 to 163 atoms): 776 to 949 s each on 16 vCPUs (AMD EPYC).", "r²SCAN relaxation in our DFT code, 2 runs (162 to 163 atoms): 224 to 531 s each on 16 vCPUs (Intel Xeon).", "r²SCAN single point in our DFT code (163 atoms): 1,086 s on 16 vCPUs (Intel Xeon).", "r²SCAN single point in our DFT code (162 atoms): 193 s on 16 vCPUs (Intel Xeon)."]}